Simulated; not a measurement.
{"formula": "CaBeAsH", "space_group": "R-3m", "property": "spin–orbit splittings at the band edges", "method": {"name": "r²SCAN with spin–orbit coupling", "program": "dft", "known_error": "In our tests on 11 semiconductors with no atom heavier than tellurium, r²SCAN's split-off energies were typically 5% under the measured ones (in Carrier and Wei, arXiv:cond-mat/0403409), while its gaps are usually too narrow, and its spin splittings have had only one test against measurement (Sakano et al., arXiv:1205.3005)."}, "notes": ["The bands, and so the gap, were made self-consistent with spin–orbit coupling, with no atom moved.", "The crystal has an inversion, which with time reversal keeps every level twofold, so no band's spins are split.", "Coordinates of k are in the reciprocal axes of the conventional cell."], "structure": {"cell": {"a": 3.881, "c": 28.887}, "sites": [["Ca", "3a", 0, 0, 0], ["Ca", "3b", 0, 0, 0.5], ["Be", "6c", 0, 0, 0.2446], ["As", "6c", 0, 0, 0.4003], ["H", "6c", 0, 0, 0.1924]], "relaxed_in": "r²SCAN", "starting_structure": "a calculated one from the Alexandria database"}, "values": {"r²SCAN_gap_without_the_coupling_eV": 1.03, "r²SCAN_gap_with_the_coupling_eV": 0.94, "valence_top_at": "Γ", "conduction_bottom_at": "zone-boundary point k = (0, 0.5, 1)", "valence_split_off_energy_eV": 0.25, "valence_spin_splitting_meV": 0, "valence_spin_splitting_coefficient_α_eV_Å": 0, "conduction_spin_splitting_meV": 0, "conduction_spin_splitting_coefficient_α_eV_Å": 0}, "ground_state": {"method": "r²SCAN", "program": "dft", "energy_above_hull_meV_per_atom": 46, "magnetic_order": "none"}, "notes_on_the_results": {"notes": ["Without the coupling, the valence edge at Γ has three levels within 11 meV. With it, the second pair of levels there lies 24 meV lower than the first, and the third 258 meV lower. That fits one threefold level which the crystal field has split, with a split-off energy of 246 meV, though the levels' orbitals weren't examined.", "Without the coupling, the conduction edge isn't a threefold level that lies clear of the other bands, so it gets no split-off energy.", "The remaining notes are on the crystal's structure and ground state.", "The crystal lies 46 meV per atom above another structure of this formula, one from our own calculations in space group P3m1.", "At its size, the gap in r²SCAN is typically 20 to 40% too narrow, by our tests, and can be under half the real one."]}, "run_times": {"this_property": ["r²SCAN+SOC single point with band energies (8 atoms, 100 k-points, with a search for the band edges over many further k-points): 15 s on 16 vCPUs (Intel Xeon)."]}}